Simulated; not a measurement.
{"formula": "Cs5PuO6", "space_group": "C2/m", "property": "relaxed structure and formation energy", "method": {"name": "r²SCAN+U (U = 1 eV on Pu)", "program": "dft", "known_error": "On 18 oxides and halides of Np and Pu in our tests, each left out of the fit of its elements' energies, it missed measured formation enthalpies by 0.04 eV per atom on average, but, partly against estimated enthalpies, it put some halides 0.05 to 0.27 too low."}, "notes": ["A learned potential took the relaxation's first steps, and DFT finished it. No distortion of lower symmetry was looked for, except any that an order of spins or orbitals brings, so the crystal may be unstable against one.", "The values with spin–orbit coupling rest on a further run, with no atom moved and the spins started along c. All the others leave it out.", "The hull is built from a list of measured and predicted phases of these elements, in the same method. Most of those were relaxed by a learned potential and then loosely by DFT, which in a few left the potential's cell as it was.", "The energies of the metals with a U, and of O₂, F₂ and Cl₂, each have a shift that is fitted to measured formation enthalpies.", "The density takes Pu's mass number as 244.", "A label such as Cs1 counts that element's sites, in the structure's order.", "The formation energy is relative to bcc Cs, Pu's fitted energy and O₂'s fitted energy.", "Our list of phases has no other structure of this formula, so none was compared.", "The moments on plutonium are the spins alone, without the orbital moment, which opposes the spin and is usually as large or larger. The real moments on plutonium, and their order, may be quite different, or they may vanish.", "Plutonium has no stable isotope, so this crystal is radioactive.", "The formation energy isn't corrected for spin–orbit coupling.", "In our tests on NpO₂ and PuO₂, the gap in r²SCAN+U was 0.9 to 1.4 eV too narrow (against the measured gaps in McCleskey et al., J. Appl. Phys. 113, 013515, 2013).", "With spin–orbit coupling a gap in r²SCAN+U is usually too narrow, so it needn't be nearer the real one than the gap without.", "r²SCAN+U can choose the wrong magnetic order, or give one to a crystal that really has none."], "caution": "Some of these results are doubtful; see the notes after them.", "structure": {"cell": {"a": 7.113, "b": 12.29, "c": 6.87, "beta": 109.9}, "sites": [["Cs", "2a", 0, 0, 0], ["Cs", "4g", 0, 0.3349, 0], ["Cs", "4h", 0, 0.1667, 0.5], ["Pu", "2d", 0, 0.5, 0.5], ["O", "4i", 0.3308, 0, 0.6868], ["O", "8j", 0.1763, 0.3846, 0.681]], "relaxed_in": "r²SCAN+U (U = 1 eV on Pu)", "before_relaxation": {"source": "a calculated one from the Alexandria database", "space_group": "C2/m", "cell": {"a": 7.18, "b": 12.506, "c": 6.964, "beta": 109.81}, "sites": [["Cs", "2a", 0, 0, 0], ["Cs", "4g", 0, 0.3393, 0], ["Cs", "4h", 0, 0.1677, 0.5], ["Pu", "2d", 0, 0.5, 0.5], ["O", "4i", 0.3295, 0, 0.6854], ["O", "8j", 0.1758, 0.3856, 0.6809]]}}, "values": {"formation_energy_eV_per_atom": -2.038, "energy_above_hull_meV_per_atom": 0, "band_gap_eV": 2.39, "gap_is_direct": false, "least_direct_gap_eV": 2.44, "density_g_per_cm3": 5.91, "volume_Å3_per_atom": 23.53, "magnetic_order": "ferromagnetic", "kind_of_order_is_decided_in_this_method": false, "net_moment_μB_per_formula_unit": 1.0, "band_gap_with_spin_orbit_eV": 1.93, "dimensions_of_bonding": 3, "is_polar": false, "nearest_neighbours_Å": {"Pu–O": 2.02, "Cs–O": 2.9}, "neighbours": {"Cs1": "6 O (4 at 2.95 and 2 at 3.69 Å)", "Cs2": "6 O (2 at 2.90, 2 at 2.94 and 2 at 3.73 Å) [4 more O at 4.45 to 4.49 Å]", "Cs3": "6 O (2 at 3.03, 2 at 3.04 and 2 at 3.05 Å)", "Pu": "6 O (4 at 2.02 and 2 at 2.04 Å) [PuO₆ octahedron]", "O1": "1 Pu at 2.04 Å and 5 Cs (2 at 2.90, 2 at 3.05 and 1 at 3.69 Å)", "O2": "1 Pu at 2.02 Å and 5 Cs (4 at 2.94 to 3.04 and 1 at 3.73 Å)"}, "shortest_distances_of_other_pairs_Å": {"Cs–Pu": 3.99, "Cs–Cs": 4.0}, "lowest_mixture_of_other_formulas": [{"formula": "Cs4PuO5", "space_group": "I4", "share_of_atoms": 0.833, "formation_energy_eV_per_atom": -2.113, "structure_is_from": "Alexandria"}, {"formula": "Cs2O2", "space_group": "Immm", "share_of_atoms": 0.167, "formation_energy_eV_per_atom": -1.218, "structure_is_from": "the Materials Project"}], "energy_above_that_mixture_meV_per_atom": -74}, "notes_on_the_results": {"notes": ["The lowest orders that were compared lie within 1 meV per magnetic atom of each other, so in this method the crystal would order only below about 10 K, if at all, unless other pairs of spins couple more strongly.", "The relaxed crystal is itself among the listed phases, one from Alexandria.", "The magnetic order is undecided, since the lowest states are too close to rank with confidence.", "Occupations of the f shells' natural orbitals, out of 1 for each spin, with U = 1 eV on Pu: Pu, majority 0.99, 0.51 × 2, 0.50, 0.23 × 2, 0.22 and minority 0.35 × 2, 0.33, 0.20 × 3, 0.00. These 5f orbitals are found without spin–orbit coupling, which would mix them, so the real states are combinations of them.", "The electrons with a U may settle in several states, and this is the lowest that a search found in this cell.", "The band gap runs from the top of the valence bands at the zone-boundary point k = (0.5, 0.5, −0.5) in the minority spin to the bottom of the conduction bands at the zone-boundary point k = (0, 0, 0.5) in the other. The least direct gap within one spin lies at the zone-boundary point k = (0.5, 0.5, −0.5). Here k is in the reciprocal axes of the conventional cell."]}, "run_times": {"relaxation_and_ground_state": ["The learned potential PET-OMat, first guess at the structure, which DFT may not use (12 atoms): 10 s on 4 vCPUs (AMD EPYC).", "r²SCAN+U single point, 12 runs: from 6 s (12 atoms, 3×3×3 k-mesh, light settings) to 78 s (12 atoms, 36 k-points, spin-polarised) on 4 vCPUs, summing to 6.7 min.", "r²SCAN+U single point, 6 runs (spin-polarised): from 9 s (24 atoms, 18 k-points, light settings) to 47 s (24 atoms, 81 k-points) on 16 vCPUs, summing to 2.2 min.", "r²SCAN+U search for the lowest filling of the orbitals, 2 runs (12 atoms, 12 k-points, spin-polarised, light settings): 14 s to 2.4 min each on 4 vCPUs (Intel Xeon).", "r²SCAN+U relaxation (12 atoms, 36 k-points, spin-polarised, 5 steps): 52 s on 16 vCPUs (Intel Xeon).", "r²SCAN+U single point with band energies, 2 runs (12 atoms, 162 k-points, spin-polarised): 17 s (bands at 32 k-points) and 54 s (bands at 65 k-points) on 16 vCPUs.", "r²SCAN+U single point with band energies (12 atoms, 3×3×3 k-mesh, bands at 11 k-points, spin-polarised): 45 s on 4 vCPUs (Intel Xeon).", "r²SCAN+U+SOC single point with band energies, 2 runs (12 atoms, 3×3×3 k-mesh): 41 s (bands at 11 k-points) and 3.2 min (with a search for the band edges over many further k-points) on 16 vCPUs (AMD EPYC).", "Together these used 2.9 vCPU-hours."]}}